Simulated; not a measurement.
{"formula": "Gd2MoO3(SeO3)3", "space_group": "P-1", "property": "orbital make-up of the electronic states", "method": {"name": "r²SCAN, with Löwdin's projections of the states", "program": "our DFT code", "known_error": "In our tests on 61 crystals, our DFT code and VASP agreed within 0.05 eV on a centre and 1 point on a share nine times in ten, but another choice of orbitals often changes a share by 10 to 60% of itself, and typically moves a centre by 0.1 eV, or by 0.3 for an early metal's d and 0.7 for a metal's p."}, "notes": ["Our DFT code projects the states on free atoms' orbitals, made orthogonal by Löwdin's method, and our own script averages over energy, so counts and shares are approximate.", "A shell's centre is the mean energy of the middle 80% of its filled states, over all its element's atoms, and its marks are the means around their 10% and 90% points. Its count includes its share of the bonds, so a formally empty shell has one too.", "What a shell has below the lowest energy that is counted, as in the 2s bands of N, O and F, is left out, so its count can be short.", "r²SCAN puts Gd's filled 4f states about 3 eV too high, and its empty ones too low.", "Energies are from the valence-band top, and states are counted down to −12 eV. A shell may have gaps between its marks, so its centre is a mean and needn't be a level. Weight in a distant band can pull a mark far out, and the centre too.", "The shares of the highest filled and the lowest empty state are means over any states that are degenerate with them. Those within 0.3 eV can differ, since a flatter band nearby can outweigh that state.", "The rest of the states lies in shells that aren't named, such as most elements' outer s, or in no orbital, as between the atoms. Most metals' empty p shells aren't projected on, so their neighbours' counts and shares take in part of that weight.", "The d shell of Gd is wide enough to take in part of the neighbours' states, so its weight in the filled states can be too high.", "These states are calculated without spin–orbit coupling, which would split Gd 4f and Se 4p.", "The remaining notes are on the crystal's structure and ground state.", "In a wide-gap oxide of Ti, V, Nb, Ta, Mo or W, the gap in r²SCAN is typically 0 to 15% below the measured edge of absorption, by our tests.", "r²SCAN can choose the wrong magnetic order, or give one to a crystal that really has none."], "caution": "The crystal's structure or ground state is in some doubt; see the notes after the results.", "structure": {"cell": {"a": 6.574, "b": 7.137, "c": 10.891, "alpha": 85.13, "beta": 73.03, "gamma": 86.4}, "sites": [["Gd", "2i", 0.2043, 0.1802, 0.1668], ["Gd", "2i", 0.2684, 0.3601, 0.4897], ["Mo", "2i", 0.2787, 0.1093, 0.7927], ["Se", "2i", 0.2016, 0.6602, 0.2168], ["Se", "2i", 0.2116, 0.8601, 0.5078], ["Se", "2i", 0.3398, 0.6411, 0.8592], ["O", "2i", 0.0393, 0.1901, 0.3933], ["O", "2i", 0.0573, 0.8694, 0.1972], ["O", "2i", 0.0835, 0.601, 0.3803], ["O", "2i", 0.1005, 0.4997, 0.15], ["O", "2i", 0.1788, 0.8315, 0.8208], ["O", "2i", 0.2139, 0.1682, 0.9517], ["O", "2i", 0.2808, 0.0364, 0.5842], ["O", "2i", 0.307, 0.3254, 0.7008], ["O", "2i", 0.3557, 0.6638, 0.5416], ["O", "2i", 0.4306, 0.3457, 0.2677], ["O", "2i", 0.4444, 0.7326, 0.9629], ["O", "2i", 0.455, 0.9735, 0.2345]], "relaxed_in": "r²SCAN", "starting_structure": "a measured one from the Crystallography Open Database"}, "values": {"filled_shells": {"Gd 5d": {"electrons_per_atom": 1.1, "centre_eV": -3.39, "lower_mark_eV": -6.5, "upper_mark_eV": -1.2}, "Gd 4f": {"electrons_per_atom": 7.1, "centre_eV": -2.72, "lower_mark_eV": -3.0, "upper_mark_eV": -2.2}, "Mo 4d": {"electrons_per_atom": 3.4, "centre_eV": -4.23, "lower_mark_eV": -5.9, "upper_mark_eV": -2.7}, "Se 4p": {"electrons_per_atom": 2.1, "centre_eV": -4.77, "lower_mark_eV": -6.3, "upper_mark_eV": -1.1}, "O 2p": {"electrons_per_atom": 4.8, "centre_eV": -2.66, "lower_mark_eV": -5.7, "upper_mark_eV": -0.8}}, "shares_within_0.3_eV_of_the_valence_band_top_percent": {"O 2p": 75, "Se 4p": 10, "Gd 5d": 1, "Gd 4f": 1, "Mo 4d": 1, "the rest": 12}, "shares_within_0.3_eV_of_the_conduction_band_bottom_percent": {"Mo 4d": 53, "O 2p": 30, "Se 4p": 6, "Gd 5d": 3, "Gd 4f": 2, "the rest": 6}, "shares_of_the_highest_filled_state_percent": {"O 2p": 77, "Se 4p": 9, "Gd 5d": 1, "Gd 4f": 1, "Mo 4d": 1, "the rest": 12}, "shares_of_the_lowest_empty_state_percent": {"Mo 4d": 53, "O 2p": 28, "Se 4p": 7, "Gd 5d": 5, "Gd 4f": 1, "the rest": 6}}, "ground_state": {"method": "r²SCAN", "program": "our DFT code", "energy_above_hull_meV_per_atom": 0, "magnetic_order": "antiferromagnetic", "kind_of_order_is_decided_in_this_method": false}, "notes_on_the_results": {"notes": ["The remaining notes are on the crystal's structure and ground state.", "The magnetic order is undecided, since the lowest states are too close to rank with confidence."]}, "run_times": {"this_property": ["Our DFT code, r²SCAN single point with density of states (36 atoms, 48 k-points, 432-point k-mesh for the density of states, spin-polarised): 12 min on 16 vCPUs (AMD EPYC)."]}}